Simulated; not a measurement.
{"formula": "C2H13B11KNO", "space_group": "C2/m", "property": "refractive index and optical absorption", "method": {"name": "r²SCAN+rVV10 by independent particles, moved to HSE06's gap, without excitons, local fields, phonons or spin–orbit coupling", "program": "dft", "known_error": "In our tests on 54 crystals with direct gaps over 1.2 eV, it missed the refractive index measured below the gap by 3% on average, while Abbe numbers were about a quarter too high, and absorption near the edge was often only half the measured."}, "notes": ["The onsets share the error of HSE06's gap. In our tests on 19 crystals other than halides to which it gave over 6 eV, HSE06 missed the measured gap, mostly an edge of absorption, by 0.65 eV on average, and was usually too narrow.", "Coordinates of k are in the reciprocal axes of the conventional cell.", "The remaining notes are on the crystal's structure and ground state.", "The gap in r²SCAN+rVV10 is typically 20 to 30% too narrow, by our tests."], "values": {"refractive_index_at_long_wavelengths": 1.74, "electronic_permittivity": 3.02, "refractive_index_at_589_nm": 1.76, "refractive_index_at_589_nm_by_polarisation": {"along b": 1.73, "at 24° from a": 1.75, "at 11° from c": 1.81}, "birefringence_at_long_wavelengths": 0.078, "birefringence_at_589_nm": 0.085, "abbe_number": 45, "onset_of_direct_absorption_at_1_per_μm_eV": 6.27, "onset_above_band_gap_eV": 0.19, "onset_of_direct_absorption_at_10_per_μm_eV": 6.33, "direct_absorption_at_589_nm_per_μm": 0, "efficiency_of_an_ideal_solar_cell_0.5_μm_thick_by_direct_absorption_percent": 0.0}, "structure": {"cell": {"a": 10.753, "b": 8.984, "c": 11.655, "beta": 102.14}, "sites": [["K", "4i", 0.2378, 0, 0.1537], ["B", "4i", 0.0609, 0, 0.7235], ["B", "4i", 0.1418, 0, 0.8728], ["B", "4i", 0.3801, 0, 0.8014], ["B", "8j", 0.1467, 0.16, 0.7853], ["B", "8j", 0.1547, 0.0995, 0.6425], ["B", "8j", 0.2062, 0.34, 0.2586], ["B", "8j", 0.2128, 0.4007, 0.1162], ["C", "4i", 0.2934, 0, 0.661], ["C", "4i", 0.3087, 0, 0.4562], ["O", "4i", 0.3674, 0, 0.3756], ["N", "4i", 0.3639, 0, 0.5699], ["H", "4i", 0.0519, 0, 0.3051], ["H", "4i", 0.0822, 0, 0.9486], ["H", "4i", 0.2045, 0, 0.4382], ["H", "4i", 0.4621, 0, 0.5935], ["H", "4i", 0.4924, 0, 0.8155], ["H", "8j", 0.0932, 0.2723, 0.7991], ["H", "8j", 0.1198, 0.1653, 0.5533], ["H", "8j", 0.1491, 0.2365, 0.2847], ["H", "8j", 0.1629, 0.3303, 0.032]], "relaxed_in": "r²SCAN+rVV10", "starting_structure": "a measured one from the Crystallography Open Database"}, "ground_state": {"method": "r²SCAN+rVV10", "program": "dft", "energy_above_hull_meV_per_atom": 202, "magnetic_order": "none"}, "notes_on_the_results": {"notes": ["Every transition is moved up by 1.01 eV, which makes the least direct gap 6.08 eV, as in HSE06. That is also its band gap, to within 0.02 eV.", "The transition across r²SCAN+rVV10's least direct gap, at the zone-boundary point k = (1, 0, 0), is forbidden or nearly so: its Kane energy 2|p|²/m is under 0.01 eV. The first transition at that point whose mean Kane energy is 1 eV or more lies 0.22 eV higher.", "Some polarisation reaches 1 per μm at 6.23 eV, and at 7.04 eV all of them do, a spread of 0.81 eV. The first polarisation lies at 24° from c and the last at 4° from a, 57° apart. In between, the strongest absorption falls back to 0.79 per μm, at 6.91 eV.", "Up to 13 eV, the mean ε₂, smoothed, has peaks of 1.9 at 6.5 eV, 5.7 at 8.6 eV and 5.4 at 10.7 eV."]}, "run_times": {"this_property": ["HSE06 single point with band energies (58 atoms, 16 k-points, bands at 3 k-points): 32 s on 16 vCPUs (AMD EPYC).", "r²SCAN+rVV10 single point with independent-particle optics, 2 runs (58 atoms, 30 k-points): 23 s (1 k-point for the optics, 93 empty bands) and 3.3 min (136 empty bands) on 16 vCPUs (AMD EPYC).", "Together these used 67 vCPU-minutes."]}}